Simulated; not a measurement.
{"formula": "C6H6CoNO3P", "space_group": "P-1", "property": "electric field gradients and quadrupole couplings", "method": {"name": "r²SCAN+rVV10", "program": "dft", "known_error": "In our tests on 74 crystals, none a known magnet or with a U, 83 quadrupole couplings lay typically 10% from the measured ones, but small ones can be far off, and in four salts with nearly degenerate d orbitals Fe's Mössbauer splittings were mostly 1.6 to 3 times too large."}, "notes": ["The gradients are for atoms at rest. Vzz is the tensor's principal value of largest size. A coupling is the size of eQVzz/h, for the isotope's tabulated quadrupole moment Q (Stone, IAEA, INDC(NDS)-0833, 2021). A site's number counts its element's sites in the structure's order.", "The gradients are those of the magnetic state, whose order, uneven filling of the orbitals or slight distortion can give a site a gradient or an asymmetry that the structure's symmetry forbids. Where it makes a site's atoms differ, the largest is given. An NQR line leaves out the hyperfine field of that order, which would split it.", "Our tests had no ²H, and no ¹⁴N in a molecule. Where water or a CH₃, NH₃ or NH₄ group turns, a measured coupling is an average, and can be far smaller.", "The remaining notes are on the crystal's structure and ground state.", "Without a U, the gap in r²SCAN+rVV10 of a compound with moments on an open d shell can be several times too narrow.", "r²SCAN+rVV10 can choose the wrong magnetic order, or give one to a crystal that really has none."], "caution": "Some of these results are doubtful; see the notes after them.", "structure": {"cell": {"a": 5.015, "b": 8.492, "c": 8.586, "alpha": 75.67, "beta": 86.26, "gamma": 84.32}, "sites": [["N", "2i", 0.1079, 0.3551, 0.2767], ["H", "2i", 0.2056, 0.6949, 0.5545], ["H", "2i", 0.194, 0.0951, 0.9861], ["H", "2i", 0.2023, 0.712, 0.0118], ["H", "2i", 0.4048, 0.4255, 0.1051], ["H", "2i", 0.4315, 0.4133, 0.6301], ["H", "2i", 0.4844, 0.1605, 0.868], ["Co", "2i", 0.2848, 0.1287, 0.3442], ["C", "2i", 0.1217, 0.6006, 0.6493], ["C", "2i", 0.1074, 0.6268, 0.1105], ["C", "2i", 0.1339, 0.3269, 0.8161], ["C", "2i", 0.2197, 0.468, 0.1599], ["C", "2i", 0.2463, 0.4446, 0.692], ["C", "2i", 0.2668, 0.1584, 0.8664], ["P", "2i", 0.2188, 0.037, 0.725], ["O", "2i", 0.0823, 0.9743, 0.2799], ["O", "2i", 0.3438, 0.1283, 0.5647], ["O", "2i", 0.3759, 0.8701, 0.7839]], "relaxed_in": "r²SCAN+rVV10", "starting_structure": "a measured one from the Crystallography Open Database"}, "values": {"sites": {"N": {"Vzz_1e21_V_per_m2": -6.19, "asymmetry": 0.06, "isotope": "14N", "quadrupole_coupling_size_MHz": 3.06, "highest_NQR_line_MHz": 2.34}, "H1": {"Vzz_1e21_V_per_m2": 2.72, "asymmetry": 0.1, "isotope": "2H", "quadrupole_coupling_size_MHz": 0.188, "highest_NQR_line_MHz": 0.146}, "H2": {"Vzz_1e21_V_per_m2": 2.68, "asymmetry": 0.04, "isotope": "2H", "quadrupole_coupling_size_MHz": 0.186, "highest_NQR_line_MHz": 0.141}, "H3": {"Vzz_1e21_V_per_m2": 2.65, "asymmetry": 0.08, "isotope": "2H", "quadrupole_coupling_size_MHz": 0.183, "highest_NQR_line_MHz": 0.141}, "H4": {"Vzz_1e21_V_per_m2": 2.83, "asymmetry": 0.08, "isotope": "2H", "quadrupole_coupling_size_MHz": 0.195, "highest_NQR_line_MHz": 0.151}, "H5": {"Vzz_1e21_V_per_m2": 2.89, "asymmetry": 0.07, "isotope": "2H", "quadrupole_coupling_size_MHz": 0.2, "highest_NQR_line_MHz": 0.154}, "H6": {"Vzz_1e21_V_per_m2": 2.71, "asymmetry": 0.04, "isotope": "2H", "quadrupole_coupling_size_MHz": 0.187, "highest_NQR_line_MHz": 0.142}, "Co": {"Vzz_1e21_V_per_m2": -7.23, "asymmetry": 0.32, "Vzz_axis": "towards a neighbouring N", "isotope": "59Co", "quadrupole_coupling_size_MHz": 73.4, "highest_NQR_line_MHz": 15.6}, "C1": {"Vzz_1e21_V_per_m2": 2.87, "asymmetry": 0.9}, "C2": {"Vzz_1e21_V_per_m2": 2.81, "asymmetry": 0.09}, "C3": {"Vzz_1e21_V_per_m2": 3.76, "asymmetry": 0.26}, "C4": {"Vzz_1e21_V_per_m2": 2.82, "asymmetry": 0.86}, "C5": {"Vzz_1e21_V_per_m2": 2.72, "asymmetry": 0.09}, "C6": {"Vzz_1e21_V_per_m2": 0.77, "asymmetry": 0.53}, "P": {"Vzz_1e21_V_per_m2": 0.73, "asymmetry": 0.96}, "O1": {"Vzz_1e21_V_per_m2": 8.46, "asymmetry": 0.35, "isotope": "17O", "quadrupole_coupling_size_MHz": 5.24, "highest_NQR_line_MHz": 1.54}, "O2": {"Vzz_1e21_V_per_m2": 8.43, "asymmetry": 0.4, "isotope": "17O", "quadrupole_coupling_size_MHz": 5.22, "highest_NQR_line_MHz": 1.52}, "O3": {"Vzz_1e21_V_per_m2": 7.41, "asymmetry": 0.44, "isotope": "17O", "quadrupole_coupling_size_MHz": 4.59, "highest_NQR_line_MHz": 1.33}}}, "ground_state": {"method": "r²SCAN+rVV10", "program": "dft", "energy_above_hull_meV_per_atom": 157, "magnetic_order": "antiferromagnetic"}, "notes_on_the_results": {"notes": ["By Löwdin's projections, Co's d orbitals hold 7.28 electrons, and dxy + dx²−y² − (dxz + dyz)/2 − dz² is −0.26, with z along the axis of Vzz. These counts move charge from anions to cations, so they compare only between sites with like neighbours, and to about 0.03 electron. A positive imbalance makes Vzz more positive, but uneven p orbitals, which aren't counted, often outweigh it.", "Where the asymmetry is near 1, Vzz's sign and axis say little."]}, "run_times": {"this_property": ["r²SCAN+rVV10 single point with electric field gradients (36 atoms, 120 k-points, spin-polarised): 2.5 min on 16 vCPUs (AMD EPYC).", "r²SCAN+rVV10 single point (36 atoms, 120 k-points, spin-polarised): 2.2 min on 16 vCPUs (AMD EPYC).", "Together these used 75 vCPU-minutes."]}}